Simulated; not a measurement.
{"formula": "Cs4TlSbCl12", "space_group": "I4_1/amd", "property": "relaxed structure and formation energy", "method": {"name": "r²SCAN+rVV10", "program": "dft"}, "notes": ["A learned potential took the relaxation's first steps, and DFT finished it. No distortion of lower symmetry was looked for, except any that an order of spins or orbitals brings, so the crystal may be unstable against one.", "The values with spin–orbit coupling rest on a further run, with no atom moved. All the others leave it out.", "The hull is built from a list of measured and predicted phases of these elements, in the same method. Most of those were relaxed by a learned potential and then loosely by DFT, which in a few left the potential's cell as it was.", "Without spin–orbit coupling, which lowers free atoms of Tl, Pb, Bi and Po, the cohesive energy is too high.", "A label such as Cl1 counts that element's sites, in the structure's order.", "The formation energy is relative to bcc Cs, hcp Tl, rhombohedral Sb and Cl₂ molecules.", "The gap of a halide in r²SCAN+rVV10 is typically 25 to 35% too narrow, by our tests."], "caution": "Some of these results are doubtful; see the notes after them.", "values": {"formation_energy_eV_per_atom": -1.679, "energy_above_hull_meV_per_atom": 0, "cohesive_energy_eV_per_atom": 3.01, "band_gap_eV": 1.2, "density_g_per_cm3": 3.89, "volume_Å3_per_atom": 30.44, "magnetic_order": "none", "formation_energy_with_spin_orbit_eV_per_atom": -1.673, "band_gap_with_spin_orbit_eV": 1.2, "dimensions_of_bonding": 3, "is_polar": false, "nearest_neighbours_Å": {"Sb–Cl": 2.4, "Tl–Cl": 2.6, "Cs–Cl": 3.48}, "neighbours": {"Cs": "12 Cl at 3.48 to 3.81 Å [CsCl₁₂ cuboctahedron]", "Tl": "6 Cl (2 at 2.60 and 4 at 2.61 Å) [TlCl₆ octahedron]", "Sb": "6 Cl at 2.40 Å [SbCl₆ octahedron]", "Cl1 and Cl4": "1 Sb at 2.40 Å and 4 Cs at 3.69 to 3.81 Å", "Cl2 and Cl3": "1 Tl at 2.60 to 2.61 Å and 4 Cs at 3.48 to 3.60 Å"}, "lowest_mixture_of_other_formulas": [{"formula": "Cs3TlCl6", "space_group": "Pbcm", "share_of_atoms": 0.556, "formation_energy_eV_per_atom": -1.866, "structure_is_by_analogy": true}, {"formula": "CsSbCl6", "space_group": "C2/c", "share_of_atoms": 0.444, "formation_energy_eV_per_atom": -1.395, "structure_is_from": "the Materials Project"}], "energy_above_that_mixture_meV_per_atom": -23}, "structure": {"origin_choice": 2, "cell": {"a": 10.295, "c": 20.681}, "sites": [["Cs", "16f", 0.2282, 0, 0], ["Tl", "4a", 0, 0.75, 0.125], ["Sb", "4b", 0, 0.25, 0.375], ["Cl", "8e", 0, 0.25, 0.2591], ["Cl", "8e", 0, 0.25, 0.7494], ["Cl", "16h", 0, -0.0036, 0.871], ["Cl", "16h", 0, 0.0173, 0.3762]], "relaxed_in": "r²SCAN+rVV10", "before_relaxation": {"source": "a calculated one from the Materials Project", "space_group": "I4_1/amd", "origin_choice": 2, "cell": {"a": 10.552, "c": 21.012}, "sites": [["Cs", "16f", 0.2234, 0, 0], ["Tl", "4a", 0, 0.75, 0.125], ["Sb", "4b", 0, 0.25, 0.375], ["Cl", "8e", 0, 0.25, 0.2611], ["Cl", "8e", 0, 0.25, 0.7507], ["Cl", "16h", 0, 0.002, 0.8709], ["Cl", "16h", 0, 0.023, 0.376]]}}, "notes_on_the_results": {"notes": ["Learned potentials relaxed some other structures of this formula and put them higher, and DFT didn't calculate them, so one may still be lower. The nearest is in space group P4/mmm, and is estimated to lie about 5 meV per atom higher.", "The relaxed crystal is itself among the listed phases, one from the Materials Project, and the Materials Project or the COD lists a sample in its space group.", "No moments survive from a start with parallel spins.", "Whether the band gap is direct is left open, since the calculated cell is nearly 8 copies of a smaller one, whose bands it folds together."], "on_the_method": {"known_error": "On compounds with a large volume per atom in our tests, it missed measured formation enthalpies by 0.06 eV per atom and volumes by 1.7% on average. Its competing phases and elements may have used any of our builds. Put on one zero, their energies agreed within 0.13 meV per atom in nine of ten, but about one magnetic run in fifty ended in another state."}}, "run_times": {"relaxation_and_ground_state": ["The learned potential PET-MAD, first guess at the structure, which DFT may not use (36 atoms): 12 s on 4 vCPUs (AMD EPYC).", "r²SCAN+rVV10 single point, 2 runs (36 atoms): 12 s (36 k-points) and 22 s (16 k-points, spin-polarised) on 16 vCPUs (AMD EPYC).", "r²SCAN+rVV10 single point (36 atoms, 9 k-points): 16 s on 4 vCPUs (AMD EPYC).", "r²SCAN+rVV10 relaxation (36 atoms, 16 k-points, 5 steps): 16 s on 16 vCPUs (AMD EPYC).", "r²SCAN+rVV10 single point with band energies, 2 runs (36 atoms, 16 k-points): 10 s (bands at 3 k-points) and 31 s (bands at 31 k-points) on 16 vCPUs (AMD EPYC).", "r²SCAN+rVV10+SOC single point with band energies (36 atoms, 9 k-points, bands at 9 k-points): 29 s on 16 vCPUs (AMD EPYC).", "Together these used 34 vCPU-minutes."]}}